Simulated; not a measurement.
{"formula": "Ce3Pd3Bi4", "space_group": "I-43d", "property": "sound speeds, the Debye temperature, and rough estimates of the thermal conductivity", "method": {"name": "Christoffel's equation for sound, starting from the crystal as relaxed in BLYP", "program": "dft", "run_in": "BLYP", "by_quantity": ["Debye temperature, longitudinal speed of sound, transverse speed of sound: BLYP, from the elastic constants"], "in_general": "The elastic constants, from strained cells in the ground state's own method, give the speeds and the Debye temperature. Cahill's model gives the conductivity of a glass, and Slack's formula a rough one for the crystal, with no scattering calculated and the anharmonicity guessed from Poisson's ratio. In our test on 51 measured crystals, with r²SCAN's elastic constants, Slack's was typically off by a factor of 2.6, either way. The ground state's own program gives the stresses. Our own scripts fit the elastic constants to them, and apply the published formulas."}, "structure": {"cell": {"a": 10.336}, "sites": [["Ce", "12a", 0.375, 0, 0.25], ["Pd", "12b", 0.875, 0, 0.25], ["Bi", "16c", 0.0845, 0.0845, 0.0845]], "relaxed_in": "BLYP", "starting_structure": "a calculated one from the Materials Project"}, "values": {"longitudinal_sound_speed_of_a_polycrystal_in_km/s": 2.97, "shear_sound_speed_of_a_polycrystal_in_km/s": 1.48, "Debye_mean_of_the_sound_speeds_in_km/s": 1.66, "highest_sound_speed_in_any_direction_in_km/s": 2.98, "lowest_sound_speed_in_any_direction_in_km/s": 1.48, "acoustic_impedance_of_a_polycrystal_in_MRayl": 28.2, "Debye_temperature_from_the_elastic_constants_in_K": 164, "least_lattice_thermal_conductivity_at_300_K_by_Cahill's_model_in_W/(m_K)": 0.35, "lattice_thermal_conductivity_at_300_K_by_Slack's_formula_in_W/(m_K)": null}, "notes_on_the_results": {"notes": ["Sound, from the elastic constants by the DFT code's BLYP: in a polycrystal 2.97 km/s lengthwise and 1.48 in shear, from a bulk modulus of 56.2 GPa, a shear modulus of 20.8 GPa and a density of 9.48 g/cm³. Its acoustic impedance is 28.2 MRayl.", "The three waves' speeds in km/s are 2.98, 1.48 and 1.48 along a. Over all directions they range from 1.48 to 2.98.", "Debye temperature: 164 K, from a mean speed of 1.66 km/s, which is over the single crystal's directions and weights the slowest waves most.", "Cahill's model gives 0.35 W/(m K) at 300 K for the conductivity that its lattice would have as a glass, which is roughly the least that it could have.", "In BLYP it is a metal, whose electrons carry and scatter heat, so Slack's estimate is left out."]}, "run_times": {"this_calculation": ["BLYP relaxation in a fixed cell for the elastic constants, with its SCF unconverged, 4 runs (20 atoms, 6×6×6 k-mesh, spin-polarised): 28 to 50 min each on 16 vCPUs, summing to 2.4 h.", "BLYP relaxation in a fixed cell for the elastic constants, 7 runs (20 atoms, 6×6×6 k-mesh, spin-polarised): from 17 min (3 steps) to 2.8 h (5 steps) on 16 vCPUs, summing to 8.8 h.", "Together these used 179 vCPU-hours."]}}